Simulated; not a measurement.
{"formula": "CuZrF6", "space_group": "P-1", "property": "magnetic ordering temperature, exchange couplings and magnons", "method": {"name": "r²SCAN fit to collinear orders' energies, with a classical Monte Carlo", "program": "The DFT code and UppASD 6.0.2", "known_error": "On insulators in our tests, it came within a quarter of the measured ordering temperature for 8 of 17, and was mostly too high."}, "notes": ["The couplings are from the energies of collinear orders, with the relaxed crystal held. 17 runs were made, in cells of up to 32 atoms. The k-meshes have 24 to 60 points.", "The Curie–Weiss temperature is much rougher than an ordering temperature, and can have the wrong sign where couplings compete.", "With the same couplings, quantum spins S would have mean-field and Curie–Weiss temperatures (S + 1)/S times as large as these classical ones.", "The remaining notes are on the crystal's structure and ground state.", "r²SCAN can choose the wrong magnetic order, or give one to a crystal that really has none."], "caution": "Some of these results are doubtful; see the notes after them.", "values": {"neel_temperature_K": null}, "structure": {"cell": {"a": 5.218, "b": 5.287, "c": 5.51, "alpha": 62.32, "beta": 89.77, "gamma": 62.03}, "sites": [["Cu", "1a", 0, 0, 0], ["Zr", "1f", 0.5, 0, 0.5], ["F", "2i", 0.1414, 0.1042, 0.2429], ["F", "2i", 0.2386, 0.1133, 0.7524], ["F", "2i", 0.3823, 0.4767, 0.2623]], "relaxed_in": "r²SCAN", "starting_structure": "a calculated one from the Materials Project"}, "ground_state": {"method": "r²SCAN", "program": "dft", "energy_above_hull_meV_per_atom": 44, "magnetic_order": "antiferromagnetic"}, "notes_on_the_results": {"notes": ["This fit gave KCuF₃ five times its measured temperature, so with spins on Cu none of the figures below is given as a value.", "They are fitted to E = −Σ J e·e over pairs of unit vectors, so a positive J favours parallel spins. There are 7 couplings, out to 7.6 Å, which take in those of longer bonds. The fit misses the energies by 0.00 meV per spin, where those energies span 1.7 meV per spin. The spins are Cu 1.0 μB, by the orders' net moments. One of the orders lies 0.15 meV per spin below the calculated order.", "The chief couplings in meV, each with the first atom's number of such neighbours and how their spins lie: Cu–Cu −0.15 (2 at 5.22 Å, parallel), +0.03 (2 at 5.29 Å, parallel), +0.04 (2 at 5.41 Å, parallel), −0.06 (2 at 5.51 Å, opposed), +0.02 (2 at 5.59 Å, opposed), +0.02 (2 at 5.73 Å, opposed), −0.65 (2 at 7.57 Å, opposed).", "All of one atom's couplings add up to: Cu +1.18 meV. In such a sum each counts as positive where it favours this order. In the model, parallel spins lie 1.3 meV per spin above this order, with the structure held.", "Cooled in UppASD, the model ends in a spiral or canted state, 0.16 meV per spin below this order. That gain is 20.9% of the cooled state's energy. In that state the Cu–Cu pairs at 5.22 Å that are parallel in this order have a mean cosine of −0.90, and the Cu–Cu pairs at 5.51 Å that are opposed in this order have a mean cosine of +0.89.", "In a classical Monte Carlo (UppASD) the cooled state orders at 2.2 K, against 5.7 K in mean field. That state isn't the collinear order that was calculated. In one direction the order has next to no stiffness, so the Monte Carlo's figure depends much on the shape of the sample that was simulated, and isn't given as a value. The Curie–Weiss temperature is −5.8 K.", "The remaining notes are on the crystal's structure and ground state.", "The crystal's relaxation began in space group R-3 with 8 atoms in the primitive cell, and didn't keep that symmetry.", "Without a U, the gap in r²SCAN of a compound with moments on an open d shell can be several times too narrow."]}, "run_times": {"this_property": ["r²SCAN single point, 17 runs (spin-polarised): from 10 s to 36 s (both of those: 32 atoms, 24 k-points) on 16 vCPUs (AMD EPYC), summing to 5.1 min.", "UppASD, classical Heisenberg Monte Carlo temperature scan with the model's ground state (2 spins and 14 couplings per cell, supercells of some thousands of spins): 17 s on 16 vCPUs (AMD EPYC).", "Together these used 87 vCPU-minutes."]}}